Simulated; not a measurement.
{"material": "amorphous SiO₂/largely crystalline HfO₂ with an oxide layer of 50% La and 50% Nb", "family": "dipole layers between amorphous silica and largely crystalline hafnia", "design": {"dopant": "La", "codopant": "Nb", "share": 50}, "added_cations_1e14_per_cm2": {"La": 3.63, "Nb": 3.63}, "method": "Learned potentials made this structure. NEP89 quenched the two films, and PET-MAD relaxed them, and then, with every mass set to 25 u, melted the middle of the stack at 5000 K, held it at 3200 K for 4.5 ps, cooled it to 1400 K in 9 ps and then to 100 K, and relaxed it. r²SCAN at 500 eV (PAW, Γ point, dipole correction) then relaxed it for up to 12 steps, towards 0.12 eV/Å. Atoms tagged 0 stayed where the potentials put them, and those tagged 2 moved as one body. The undoped stacks' and crystalline oxides' values were calculated beforehand in the DFT code, with the same PAW files. A threshold shift is the vacuum step of a blank, which is the same stack with a layer of HfO₂, less this stack's.", "check_against_measurements": "This method missed its check: for six elements, differences between mean shifts were 0.32 V off, where 0.25 was allowed and predicting no change gives 0.44. That supports a large change's direction, and not its size. The other quantities are unchecked. No measured shift was compared for Nb.", "limits": "There is no silicon channel, gate metal or fixed charge, and the layer was put at the interface by hand. The potentials have no explicit long-range electrostatics. PET-MAD's energies favour large dipoles more than r²SCAN's do, so it probably exaggerates differences between layers. The slab's free faces can set its gap. The melt's height is fixed by an assumed volume for each oxide, which the added thickness mostly repeats.", "note": "This is one small glass. Its step scatters from glass to glass by 0.6 to 1.2 V, depending on the layer, so only the mean of many is a prediction. A state's shares are as the DFT code divides it among the atoms, and another division would give other shares.", "zero_of_the_shifts": "The blank only adds HfO₂ to HfO₂, which should shift nothing, yet its vacuum step lies 0.26 ± 0.05 V from that of the stack with no layer, for an unknown cause. So the zero of these shifts is unsure by about that much, and those from the blank were mostly more negative than the measured ones.", "threshold_shift_of_all_cells_V": {"mean": -0.347, "standard_error": 0.067, "cells": 127, "mean_from_the_stack_with_no_layer": -0.077}, "r2SCAN": {"vacuum_step_hafnia_less_silica_eV": -1.937, "slab_gap_eV": 3.069, "highest_filled_state_shares": {"Si": 0.04, "O": 0.94, "Hf": 0.0, "La": 0.01, "Nb": 0.0}, "lowest_empty_state_shares": {"Si": 0.0, "O": 0.31, "Hf": 0.04, "La": 0.01, "Nb": 0.63}, "threshold_shift_V": 0.564, "largest_force_left_eV_per_angstrom": 0.077, "dopants": {"La": {"effective_coordination_number": 5.03, "oxygen_bond_angstrom": 2.424, "share_of_its_oxygens_on_Si": 0.5, "share_of_its_oxygens_on_Hf": 0.25}, "Nb": {"effective_coordination_number": 4.36, "oxygen_bond_angstrom": 1.922, "share_of_its_oxygens_on_Si": 0.17, "share_of_its_oxygens_on_Hf": 0.56}}, "Si_O_Si_bridges": 43, "oxygens_on_one_Si": 10, "O_O_bonds": 0}, "structure_from_the_learned_potentials": {"cell_angstrom": [10.5, 10.5, 30.0], "elements": "Si Si Si O Si O Si O O O O Si Si Si Si O O Si O Si Si O O Si O Si O O Si O O Si O Si O Si Si O Si Si Si O O O O O O O O Si O O O O Si O O O O O O O O O O O O O O O O O O Hf Hf O O O O O O O O O Hf O O O O O O O O Hf O O O Hf O Hf O O Hf O Hf Hf Hf O O O Hf O O Hf Hf O O Hf O O Hf Hf O O O Hf Hf O O Hf Hf O Hf O O O O Hf Hf O O Hf O O O O O La O O Nb O O O La Nb O O La Nb O O La Nb O O O O", "tags": "101111000111011101011101101001101000010001110000010101001001000001010111211112112111222122212111221211221122222222112222112121111211212112121221111111111111111111111111", "positions_angstrom": [[3.114, 6.342, 11.557], [4.583, 10.281, 6.356], [5.963, 5.817, 11.333], [2.672, 7.842, 11.928], [5.479, 2.19, 15.856], [8.49, 3.906, 10.27], [7.96, 3.932, 8.742], [3.571, 0.845, 5.598], [2.392, 4.998, 7.86], [3.418, 3.64, 10.87], [5.966, 6.727, 9.969], [8.802, 6.441, 12.347], [2.43, 1.911, 6.115], [2.189, 0.815, 11.66], [4.921, 2.977, 10.703], [2.901, 0.85, 10.182], [4.439, 0.126, 7.959], [2.037, 3.698, 11.675], [9.932, 1.533, 7.614], [9.566, 3.704, 11.453], [9.712, 10.347, 11.064], [4.596, 6.103, 12.148], [4.771, 2.489, 9.137], [3.304, 8.756, 13.152], [5.92, 4.245, 10.922], [3.667, 1.329, 8.761], [3.143, 6.249, 9.946], [2.744, 3.464, 5.687], [8.448, 7.494, 6.913], [9.459, 7.187, 13.622], [4.234, 0.378, 18.78], [3.612, 7.319, 6.643], [2.108, 5.236, 12.32], [7.721, 10.218, 6.175], [0.664, 5.128, 5.994], [2.115, 6.365, 8.692], [6.062, 6.389, 8.382], [0.587, 0.539, 11.624], [2.249, 4.91, 6.235], [8.604, 1.15, 8.468], [9.87, 1.815, 6.011], [4.886, 8.909, 13.322], [10.334, 9.094, 10.223], [9.035, 7.009, 10.827], [9.361, 3.34, 5.673], [0.924, 1.578, 5.546], [7.606, 2.42, 8.283], [9.434, 7.773, 8.191], [8.337, 8.736, 5.873], [9.993, 7.616, 9.687], [4.711, 6.505, 7.522], [5.368, 1.727, 11.58], [7.852, 10.403, 7.787], [6.472, 8.757, 16.545], [9.651, 4.77, 6.417], [9.295, 4.494, 7.99], [0.723, 6.59, 9.471], [6.132, 10.405, 5.829], [3.072, 6.178, 5.587], [9.556, 5.001, 12.42], [4.128, 8.732, 6.057], [7.008, 7.414, 7.607], [8.808, 6.131, 6.083], [6.715, 4.896, 8.371], [2.352, 7.602, 7.653], [1.898, 3.452, 18.658], [8.712, 0.802, 5.431], [4.116, 6.677, 18.767], [2.51, 1.845, 7.742], [8.982, 0.832, 9.982], [7.178, 6.213, 12.33], [0.616, 3.608, 10.889], [8.571, 1.706, 24.495], [3.181, 7.017, 20.452], [8.523, 0.094, 20.412], [3.158, 5.322, 15.883], [1.944, 5.334, 20.322], [8.54, 3.457, 22.541], [10.075, 6.915, 19.01], [3.442, 9.935, 16.098], [0.886, 8.692, 24.569], [0.796, 5.081, 16.98], [4.483, 1.677, 20.876], [5.513, 1.567, 14.428], [4.695, 5.194, 23.025], [8.574, 8.699, 24.505], [8.538, 10.446, 22.549], [4.464, 5.209, 20.884], [5.815, 3.448, 22.729], [3.325, 1.699, 24.507], [8.543, 6.957, 22.539], [1.874, 10.436, 18.526], [0.57, 6.951, 22.74], [0.47, 5.047, 18.968], [9.747, 3.401, 18.788], [9.746, 5.1, 20.828], [3.326, 8.69, 24.495], [7.284, 6.948, 24.121], [7.22, 1.772, 20.74], [9.951, 5.203, 23.026], [8.984, 8.841, 17.242], [1.334, 3.573, 14.799], [7.279, 3.452, 24.121], [3.291, 6.928, 22.547], [8.585, 6.819, 20.467], [3.085, 10.346, 20.386], [9.951, 8.698, 23.038], [3.285, 10.451, 22.55], [3.286, 3.439, 22.541], [3.324, 5.186, 24.501], [9.951, 1.7, 23.033], [0.884, 1.701, 24.563], [0.881, 5.2, 24.559], [7.282, 10.45, 24.129], [5.69, 5.259, 19.084], [5.936, 6.034, 17.154], [0.563, 3.45, 22.743], [2.035, 10.446, 24.139], [6.135, 8.696, 24.553], [0.564, 10.448, 22.755], [8.337, 3.458, 20.408], [3.16, 3.47, 20.368], [6.13, 5.199, 24.55], [9.204, 3.263, 15.319], [8.571, 5.207, 24.492], [0.461, 8.699, 18.436], [5.873, 1.667, 19.226], [2.628, 7.964, 14.43], [7.046, 3.421, 18.742], [2.034, 6.942, 24.132], [0.581, 1.695, 18.976], [4.298, 8.748, 20.919], [4.694, 1.7, 23.031], [9.265, 8.713, 20.881], [6.132, 1.705, 24.554], [8.532, 1.576, 17.318], [8.088, 0.197, 15.103], [4.702, 8.694, 23.028], [7.586, 7.156, 17.246], [5.81, 10.449, 22.745], [9.763, 1.77, 20.817], [2.035, 3.446, 24.13], [5.816, 6.944, 22.73], [1.954, 1.663, 20.46], [3.875, 2.487, 16.342], [7.207, 5.191, 20.539], [8.741, 10.16, 12.313], [10.119, 1.524, 14.076], [1.421, 7.89, 16.977], [7.117, 10.44, 18.997], [7.699, 10.297, 16.832], [7.165, 7.256, 19.138], [5.891, 1.12, 17.047], [2.76, 10.27, 12.751], [0.826, 6.536, 14.836], [8.248, 3.463, 16.819], [9.196, 2.473, 12.409], [9.976, 10.492, 19.004], [4.047, 7.513, 16.435], [2.159, 3.841, 16.346], [2.122, 2.266, 12.494], [4.599, 3.477, 18.968], [6.374, 0.171, 12.915], [3.141, 0.752, 17.182], [1.426, 1.711, 16.875], [8.56, 5.357, 17.134], [1.825, 8.502, 20.069], [6.496, 3.444, 16.063]]}, "structure_after_r2SCAN": {"cell_angstrom": [10.5, 10.5, 30.0], "elements": "Si Si Si O Si O Si O O O O Si Si Si Si O O Si O Si Si O O Si O Si O O Si O O Si O Si O Si Si O Si Si Si O O O O O O O O Si O O O O Si O O O O O O O O O O O O O O O O O O Hf Hf O O O O O O O O O Hf O O O O O O O O Hf O O O Hf O Hf O O Hf O Hf Hf Hf O O O Hf O O Hf Hf O O Hf O O Hf Hf O O O Hf Hf O O Hf Hf O Hf O O O O Hf Hf O O Hf O O O O O La O O Nb O O O La Nb O O La Nb O O La Nb O O O O", "tags": "101111000111011101011101101001101000010001110000010101001001000001010111211112112111222122212111221211221122222222112222112121111211212112121221111111111111111111111111", "positions_angstrom": [[3.138, 6.392, 11.488], [4.583, 10.281, 6.356], [5.937, 5.796, 11.31], [2.755, 7.937, 11.718], [5.235, 2.354, 15.534], [8.505, 3.984, 10.267], [7.96, 3.932, 8.742], [3.571, 0.845, 5.598], [2.392, 4.998, 7.86], [3.443, 3.671, 10.893], [5.958, 6.733, 9.967], [8.722, 6.519, 12.274], [2.43, 1.911, 6.115], [2.185, 0.898, 11.629], [4.922, 2.977, 10.685], [2.895, 0.874, 10.162], [4.439, 0.126, 7.959], [2.056, 3.763, 11.68], [9.932, 1.533, 7.614], [9.606, 3.819, 11.43], [9.74, 10.386, 11.05], [4.586, 6.113, 12.132], [4.771, 2.489, 9.137], [3.255, 8.811, 13.018], [5.93, 4.23, 10.914], [3.667, 1.329, 8.761], [3.185, 6.215, 9.896], [2.744, 3.464, 5.687], [8.448, 7.494, 6.913], [9.256, 7.346, 13.541], [3.933, 0.528, 18.492], [3.612, 7.319, 6.643], [2.109, 5.332, 12.269], [7.721, 10.218, 6.175], [0.664, 5.128, 5.994], [2.115, 6.365, 8.692], [6.062, 6.389, 8.382], [0.588, 0.644, 11.558], [2.249, 4.91, 6.235], [8.604, 1.15, 8.468], [9.87, 1.815, 6.011], [4.818, 8.893, 13.342], [10.355, 9.111, 10.244], [8.944, 7.076, 10.759], [9.361, 3.34, 5.673], [0.924, 1.578, 5.546], [7.606, 2.42, 8.283], [9.434, 7.773, 8.191], [8.337, 8.736, 5.873], [9.996, 7.645, 9.678], [4.711, 6.505, 7.522], [5.38, 1.689, 11.484], [7.852, 10.403, 7.787], [6.204, 8.92, 16.267], [9.651, 4.77, 6.417], [9.295, 4.494, 7.99], [0.74, 6.621, 9.509], [6.132, 10.405, 5.829], [3.072, 6.178, 5.587], [9.627, 5.16, 12.367], [4.128, 8.732, 6.057], [7.008, 7.414, 7.607], [8.808, 6.131, 6.083], [6.715, 4.896, 8.371], [2.352, 7.602, 7.653], [1.575, 3.612, 18.3], [8.712, 0.802, 5.431], [3.891, 6.902, 18.44], [2.51, 1.845, 7.742], [8.955, 0.832, 9.985], [7.141, 6.169, 12.318], [0.648, 3.689, 10.87], [8.2, 1.919, 24.147], [2.884, 7.207, 20.091], [8.217, 0.294, 20.072], [3.035, 5.433, 15.709], [1.632, 5.552, 19.89], [8.17, 3.67, 22.193], [9.796, 7.133, 18.694], [3.171, 10.112, 15.765], [0.515, 8.905, 24.221], [0.589, 5.314, 16.642], [4.156, 1.921, 20.538], [5.288, 1.64, 14.156], [4.324, 5.408, 22.677], [8.203, 8.912, 24.157], [8.167, 10.659, 22.201], [4.129, 5.404, 20.543], [5.444, 3.661, 22.381], [2.954, 1.912, 24.159], [8.173, 7.17, 22.192], [1.581, 10.654, 18.166], [0.2, 7.164, 22.392], [0.131, 5.255, 18.562], [9.435, 3.577, 18.426], [9.419, 5.294, 20.48], [2.955, 8.903, 24.147], [6.914, 7.161, 23.774], [6.905, 1.969, 20.407], [9.58, 5.416, 22.678], [8.727, 9.023, 16.938], [1.159, 3.879, 14.481], [6.908, 3.665, 23.773], [2.921, 7.141, 22.199], [8.285, 7.028, 20.116], [2.731, 10.517, 20.038], [9.58, 8.911, 22.69], [2.914, 10.664, 22.202], [2.915, 3.652, 22.194], [2.953, 5.399, 24.153], [9.58, 1.913, 22.686], [0.513, 1.914, 24.216], [0.51, 5.414, 24.211], [6.911, 10.663, 23.781], [5.402, 5.45, 18.731], [5.739, 6.178, 16.816], [0.192, 3.663, 22.395], [1.665, 10.659, 23.791], [5.764, 8.909, 24.205], [0.193, 10.661, 22.407], [8.022, 3.659, 20.065], [2.836, 3.675, 20.005], [5.759, 5.412, 24.203], [9.092, 3.307, 15.204], [8.2, 5.42, 24.144], [0.192, 8.885, 18.071], [5.55, 1.86, 18.921], [2.465, 8.003, 14.197], [6.726, 3.609, 18.419], [1.663, 7.155, 23.784], [0.286, 1.87, 18.625], [3.973, 8.95, 20.588], [4.323, 1.913, 22.683], [8.943, 8.918, 20.568], [5.761, 1.918, 24.206], [8.184, 1.718, 17.143], [7.838, 0.391, 14.902], [4.331, 8.907, 22.681], [7.373, 7.309, 16.892], [5.439, 10.662, 22.397], [9.439, 1.988, 20.476], [1.664, 3.659, 23.782], [5.446, 7.158, 22.382], [1.628, 1.853, 20.12], [3.632, 2.67, 15.98], [6.89, 5.399, 20.189], [8.827, 10.237, 12.35], [10.004, 1.471, 13.99], [1.191, 8.073, 16.683], [6.775, 10.586, 18.713], [7.406, 10.457, 16.62], [6.914, 7.466, 18.766], [5.545, 1.288, 16.764], [2.739, 10.326, 12.688], [0.678, 6.513, 14.481], [8.001, 3.624, 16.571], [9.214, 2.604, 12.382], [9.691, 10.674, 18.701], [3.892, 7.69, 16.104], [1.958, 4.004, 16.069], [2.135, 2.323, 12.485], [4.272, 3.678, 18.61], [6.33, 0.158, 12.827], [2.928, 0.936, 16.842], [1.192, 1.877, 16.47], [8.374, 5.514, 16.906], [1.532, 8.707, 19.725], [6.287, 3.577, 15.724]]}, "run_times": ["melt and quench of 2 cells with the learned potential PET-MAD, 64 runs (168 atoms): 2,417 to 5,120 s each on 4 vCPUs (AMD EPYC, Intel Xeon).", "r²SCAN relaxation, 127 runs (168 atoms): 125 to 1,059 s each on 16 vCPUs (AMD EPYC, Intel Xeon).", "HSE06 single point, 4 runs (168 atoms): 414 to 1,059 s each on 16 vCPUs (AMD EPYC, Intel Xeon)."]}